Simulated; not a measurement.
{"formula": "LaScF6", "space_group": "Fm-3m", "property": "relaxed structure and formation energy", "method": {"name": "r²SCAN", "program": "dft", "known_error": "On oxides and halides in our tests, it missed measured formation enthalpies by 0.07 eV per atom and volumes by 1% on average. Its competing phases and elements may have used any of our builds. Put on one zero, their energies agreed within 0.13 meV per atom in nine of ten, but about one magnetic run in fifty ended in another state."}, "notes": ["A learned potential took the relaxation's first steps, and DFT finished it. No distortion of lower symmetry was looked for, except any that an order of spins or orbitals brings, so the crystal may be unstable against one.", "The hull is built from a list of measured and predicted phases of these elements, in the same method. Most of those were relaxed by a learned potential and then loosely by DFT, which in a few left the potential's cell as it was.", "In our tests the cohesive energies of 22 transition metals missed by 0.4 eV per atom on average, and a compound carries its elements' errors in proportion.", "The formation energy is relative to double hcp La, hcp Sc (ferromagnetic in r²SCAN, unlike the real metal; the moments lower that metal by about 40 meV per Sc atom) and F₂ molecules.", "Our list of phases has no other structure of this formula, so none was compared.", "The gap of a halide in r²SCAN is typically 25 to 35% too narrow, by our tests."], "values": {"formation_energy_eV_per_atom": -4.284, "energy_above_hull_meV_per_atom": 98, "cohesive_energy_eV_per_atom": 5.94, "band_gap_eV": 7.58, "gap_is_direct": true, "least_direct_gap_eV": 7.58, "density_g_per_cm3": 3.0, "volume_Å3_per_atom": 20.64, "magnetic_order": "none", "dimensions_of_bonding": 3, "is_polar": false, "nearest_neighbours_Å": {"Sc–F": 2.02, "La–F": 2.34}, "neighbours": {"La": "6 F at 2.34 Å [LaF₆ octahedron]", "Sc": "6 F at 2.02 Å [ScF₆ octahedron]", "F": "1 Sc at 2.02 Å and 1 La at 2.34 Å"}, "lowest_mixture_of_other_formulas": [{"formula": "LaF3", "space_group": "P-3c1", "share_of_atoms": 0.5, "formation_energy_eV_per_atom": -4.508, "structure_is_from": "the Materials Project"}, {"formula": "ScF3", "space_group": "Pm-3m", "share_of_atoms": 0.5, "formation_energy_eV_per_atom": -4.256, "structure_is_from": "the Materials Project"}], "energy_above_that_mixture_meV_per_atom": 98}, "structure": {"cell": {"a": 8.708}, "sites": [["La", "4a", 0, 0, 0], ["Sc", "4b", 0.5, 0.5, 0.5], ["F", "24e", 0.2682, 0, 0]], "relaxed_in": "r²SCAN", "before_relaxation": {"source": "a calculated one from the Alexandria database", "space_group": "Fm-3m", "cell": {"a": 8.75}, "sites": [["La", "4a", 0, 0, 0], ["Sc", "4b", 0.5, 0.5, 0.5], ["F", "24e", 0.2671, 0, 0]]}}, "notes_on_the_results": {"notes": ["Through its 6 F, La shares corners with 6 Sc. Through its 6 F, Sc shares corners with 6 La.", "No moments survive from a start with parallel spins.", "The band gap is direct, at Γ."]}, "run_times": {"relaxation_and_ground_state": ["The learned potential PET-MAD, first guess at the structure, which DFT may not use (8 atoms): 17 s on 4 vCPUs (AMD EPYC).", "r²SCAN single point, 2 runs (8 atoms): 8 s (4×4×4 k-mesh, spin-polarised) and 8 s (6×6×6 k-mesh) on 4 vCPUs (AMD EPYC).", "r²SCAN relaxation (8 atoms, 4×4×4 k-mesh, 4 steps): 7 s on 4 vCPUs (AMD EPYC).", "r²SCAN single point with band energies, 2 runs (8 atoms, 4×4×4 k-mesh): 5 s (bands at 2 k-points) and 7 s (bands at 32 k-points) on 4 vCPUs (AMD EPYC).", "Together these used 3.5 vCPU-minutes."]}}